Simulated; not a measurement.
{"formula": "CsCeCuS3", "space_group": "Cmcm", "property": "Seebeck coefficient against doping and temperature", "of": {"carriers": "holes"}, "method": {"name": "Boltzmann equation at a constant relaxation time, on HSE06's bands with spin–orbit coupling, as our own script fitted them to its levels and r²SCAN's", "program": "The DFT code and BoltzTraP2 26.3.1", "known_error": "In our tests on 16 doped crystals with gaps under 1 eV in r²SCAN, it missed 66 measured coefficients by 20 μV/K in the median, and nine in ten by under 70."}, "notes": ["BoltzTraP2 interpolated the bands from 76 k-points that symmetry leaves distinct, and misses further points near the edges by about 5 meV.", "Each mass is that of one parabolic band with as many holes and the same conductivity or Seebeck coefficient.", "The values without an axis are for grains of all orientations side by side.", "While one sign of carrier conducts, the coefficient depends on how the relaxation time changes with energy, and not on its length. The second set of values has scattering in proportion to the density of states, which in doped crystals missed measurements by more, nearly always falling short, and sometimes had the wrong sign.", "Doping only moves the Fermi level in the static crystal's bands, which is crude at 10²¹ per cm³. Phonon drag and polarons are left out, and whether the crystal can be so doped or so heated isn't calculated.", "The remaining notes are on the crystal's structure and ground state.", "r²SCAN leaves the 4f electron of trivalent Ce at the Fermi level, which can make an insulator a metal. A partly filled 4f shell has several states in r²SCAN, and a calculation can end in one that is up to 0.1 eV per atom above the lowest.", "r²SCAN+rVV10 puts Cu's and Ag's filled d levels too high, so such a compound's gap is typically 0.6 to 1.1 eV too narrow, and can close."], "caution": "Some of these results are doubtful; see the notes after them.", "values": {"net_doping_per_cm3": [1e+18, 1e+19, 1e+20, 1e+21], "seebeck_coefficient_microvolt_per_K": {"300 K": [581, 384, 193, 76], "600 K": [685, 487, 293, 131], "900 K": [750, 552, 356, 176]}, "seebeck_coefficient_with_scattering_by_density_of_states_microvolt_per_K": {"300 K": [535, 337, 145, 3], "600 K": [614, 416, 220, 51], "900 K": [672, 474, 278, 96]}, "seebeck_coefficient_by_axis_microvolt_per_K": {"a": {"300 K": [586, 389, 201, 91], "600 K": [700, 502, 308, 141], "900 K": [759, 561, 364, 179]}, "b": {"300 K": [561, 363, 169, 2], "600 K": [628, 429, 232, 41], "900 K": [675, 476, 278, 85]}, "c": {"300 K": [602, 404, 204, 81], "600 K": [704, 506, 311, 156], "900 K": [781, 584, 388, 211]}}, "conductivity_over_relaxation_time_1e18_per_ohm_m_s": {"300 K": [0.016, 0.16, 1.5, 11], "600 K": [0.012, 0.12, 1.2, 9.1], "900 K": [0.009, 0.09, 0.88, 7.4]}, "conductivity_over_relaxation_time_by_axis_1e18_per_ohm_m_s": {"a": {"300 K": [0.027, 0.27, 2.6, 21], "600 K": [0.022, 0.22, 2.1, 19], "900 K": [0.017, 0.17, 1.7, 15]}, "b": {"300 K": [0.014, 0.14, 1.3, 4.9], "600 K": [0.0077, 0.077, 0.71, 3.5], "900 K": [0.0042, 0.042, 0.4, 2.4]}, "c": {"300 K": [0.0074, 0.075, 0.77, 5.8], "600 K": [0.0064, 0.064, 0.63, 5.3], "900 K": [0.0054, 0.054, 0.53, 4.8]}}, "undoped_seebeck_coefficient_microvolt_per_K": {"900 K": 627}, "undoped_seebeck_coefficient_with_scattering_by_density_of_states_microvolt_per_K": {"900 K": 889}, "undoped_seebeck_coefficient_by_axis_microvolt_per_K": {"a": {"900 K": 619}, "b": {"900 K": 934}, "c": {"900 K": 468}}, "undoped_conductivity_over_relaxation_time_1e18_per_ohm_m_s": {"900 K": 0.00034}, "undoped_conductivity_over_relaxation_time_by_axis_1e18_per_ohm_m_s": {"a": {"900 K": 0.00067}, "b": {"900 K": 0.00013}, "c": {"900 K": 0.00023}}, "undoped_carriers_of_each_sign_per_cm3": {"900 K": 3.1e+16}, "fermi_level_below_the_valence_band_top_eV": {"300 K": [-0.12, -0.06, 0.01, 0.14], "600 K": [-0.29, -0.17, -0.05, 0.11], "900 K": [-0.5, -0.32, -0.14, 0.06]}, "conductivity_mass_in_electron_masses": {"300 K": [1.8, 1.8, 1.8, 2.7], "600 K": [2.3, 2.4, 2.4, 3.1], "900 K": [3.1, 3.1, 3.2, 3.8]}, "seebeck_mass_in_electron_masses": {"300 K": [2.0, 2.0, 1.9, 2.6], "600 K": [2.2, 2.2, 2.2, 2.5], "900 K": [2.4, 2.4, 2.5, 2.6]}, "highest_power_factor_over_relaxation_time_1e10_W_per_m_K2_s": {"300 K": 6.1, "600 K": 16, "900 K": 23}, "doping_at_that_power_factor_per_cm3": {"300 K": 1e+21, "600 K": 8e+20, "900 K": 1e+21}, "seebeck_coefficient_at_that_power_factor_microvolt_per_K": {"300 K": 76, "600 K": 145, "900 K": 176}, "with_a_coefficient_of_at_least_100_microvolt_per_K": {"highest_power_factor_over_relaxation_time_1e10_W_per_m_K2_s": {"300 K": 5.9}, "doping_at_that_power_factor_per_cm3": {"300 K": 2e+20}, "seebeck_coefficient_at_that_power_factor_microvolt_per_K": {"300 K": 155}}, "gap_of_these_bands_eV": 1.69}, "structure": {"cell": {"a": 4.023, "b": 15.088, "c": 10.41}, "sites": [["Cs", "4c", 0, 0.2606, 0.25], ["Ce", "4a", 0, 0, 0], ["Cu", "4c", 0, 0.5351, 0.25], ["S", "4c", 0, 0.9488, 0.25], ["S", "8f", 0, 0.3852, 0.5625]], "relaxed_in": "r²SCAN+rVV10", "starting_structure": "a calculated one from the Materials Project"}, "ground_state": {"method": "r²SCAN+rVV10", "program": "dft", "energy_above_hull_meV_per_atom": 0, "magnetic_order": "none"}, "notes_on_the_results": {"notes": ["The bands are r²SCAN's, corrected by a fit to HSE06's own levels at 51 k-points. Near the edges the fit misses a point that is left out of it by about 18 meV, on average.", "The bands have a gap of 1.69 eV, against a gap of 0.76 eV in r²SCAN with spin–orbit coupling. HSE06 places f bands only roughly, so these results would be unreliable if the narrow f bands of Ce lay near a band edge, which this calculation doesn't tell.", "Within 0.3 eV of their top, the valence bands have maxima at the zone-boundary point k = (0, 1, 0) (one valley), at the zone-boundary point k = (0, 1, 0) (one valley, 0.14 eV lower), at the zone-boundary point k = (0, 0, 0.5) (one valley, 0.17 eV lower) and at a point near k = (0, 0.65, 0.39) (2 valleys, 0.24 eV lower). Here k is in the reciprocal axes of the conventional cell. Near the conduction band's bottom the fit misses one of HSE06's own levels by 64 meV. Valleys with a barrier of under 15 meV between them count as one.", "The undoped values hang on the gap, and the coefficient above all on the assumption that electrons and holes have the same relaxation time. At 900 K they hold only for a perfect crystal, since a real one's defects can outnumber so few carriers. At 900 K the coefficient can be tens of μV/K off, since the sums count no state over 18 kT from the Fermi level. At 300 and 600 K the gap is too wide for the sums to give them.", "The highest power factor is sought among the dopings of 10¹⁷ to 10²¹ per cm³ that give the coefficient the carriers' own sign, and leave the Fermi level within 0.5 eV of the gap. At 300 and 900 K it is still rising at one of those limits. At 300 K its coefficient is under 100 μV/K in size, so the carriers' own conduction of heat would leave a poor thermoelectric.", "The remaining notes are on the crystal's structure and ground state.", "Its Ce comes out tetravalent, with no moment, which is doubtful in a compound without N, O, F or Cl: in our tests Ce was trivalent in all 30 such compounds that had a gap and a measured structure, though most of their formulas ask for that. So the real crystal, if it exists, may have moments on Ce, and then a narrower gap or none, whatever the method's usual error."]}, "run_times": {"this_property": ["r²SCAN single point, 2 runs (12 atoms): 32 s (48 k-points) and 58 s (120 k-points) on 4 vCPUs (AMD EPYC).", "r²SCAN single point with band energies (12 atoms, 80 k-points, bands at 99 k-points): 22 s on 16 vCPUs (AMD EPYC).", "r²SCAN single point with band energies (12 atoms, 80 k-points, bands at 4 k-points): 44 s on 4 vCPUs (AMD EPYC).", "r²SCAN+SOC single point with band energies, 5 runs (12 atoms, 81 k-points): from 16 s (bands at 9 k-points) to 28 s (bands at 59 k-points) on 16 vCPUs (AMD EPYC), summing to 1.9 min.", "Gaussian-process model of a hybrid's correction to the bands, 4 runs: 1 to 3 s each on 4 vCPUs (AMD EPYC), summing to 6 s.", "HSE06+SOC single point with band energies, 3 runs (12 atoms, 20 k-points, light settings): from 19 min (bands at 12 k-points) to 26 min (bands at 18 k-points) on 16 vCPUs (AMD EPYC), summing to 64 min.", "BoltzTraP2, band interpolation and Boltzmann transport (12 atoms, 24 bands, 76 irreducible k-points): 7 s on 4 vCPUs (AMD EPYC).", "BoltzTraP2, band interpolation and search for valleys (12 atoms, 24 bands, 76 irreducible k-points): 3 s on 4 vCPUs (AMD EPYC).", "Together these used 18 vCPU-hours."]}}